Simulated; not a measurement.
{"formula": "PuBe4H12", "space_group": "Im-3", "property": "magnetic ground state among collinear orders", "method": {"name": "r²SCAN", "program": "dft", "known_error": "On compounds of Ce, Yb and the actinides in our tests, it told rightly whether a magnet has a net moment or is an antiferromagnet in 29 of 41, and gave moments to 30 of 43 that have no magnetic order."}, "notes": ["The moments are spins alone, and a site's is that within a sphere whose radius is about 0.4 of its atom's shortest bond.", "The values with spin–orbit coupling rest on a further run, with no atom moved and the spins started along c. All the others leave it out. A small change in an actinide's spin doesn't show that the coupling matters little.", "A partly filled 5f shell has several states in r²SCAN, and a calculation can end in one that is up to 0.1 eV per atom above the lowest, with another gap and another ranking of the magnetic orders.", "The moments on plutonium are the spins alone, without the orbital moment, which opposes the spin and is usually as large or larger. The real moments on plutonium, and their order, may be quite different, or they may vanish.", "r²SCAN puts the filled 5f levels of plutonium too high and the empty ones too low, so the real gap may be much wider than r²SCAN's.", "With spin–orbit coupling a gap in r²SCAN is usually too narrow, so it needn't be nearer the real one than the gap without."], "caution": "Some of these results are doubtful; see the notes after them.", "values": {"magnetic_order": "antiferromagnetic", "kind_of_order_is_decided_in_this_method": true, "net_moment_μB_per_formula_unit": 0.0, "site_moments_μB": {"Pu": [3.38, -3.38]}, "with_spin_orbit": {"sizes_of_spin_moments_μB": {"Pu": 3.25}}, "without_it_on_the_same_k_points": {"sizes_of_spin_moments_μB": {"Pu": 3.38}}, "list_of_orders": [{"order": "the ground state's order (spins opposed in all of the Pu–Pu pairs at 5.48 Å and none at 6.32 Å)", "energy_meV_per_magnetic_atom": -2.3}, {"order": "spins opposed in half of the Pu–Pu pairs at 5.48 Å and all at 6.32 Å", "energy_meV_per_magnetic_atom": -1.8}, {"order": "spins opposed in half of the Pu–Pu pairs at 5.48 Å and 2/3 at 6.32 Å", "energy_meV_per_magnetic_atom": -1.7}, {"order": "parallel spins", "energy_meV_per_magnetic_atom": 0}]}, "structure": {"cell": {"a": 6.323}, "sites": [["Pu", "2a", 0, 0, 0], ["Be", "8c", 0.25, 0.25, 0.25], ["H", "24g", 0, 0.2018, 0.2694]], "relaxed_in": "r²SCAN", "starting_structure": "a calculated one from the Alexandria database"}, "ground_state": {"method": "r²SCAN", "program": "dft", "energy_above_hull_meV_per_atom": 62}, "notes_on_the_results": {"notes": ["By their coarse meshes of k-points, the list's energies can be several meV off.", "Spins are opposed in all of the Pu–Pu pairs at 5.48 Å and in none at 6.32 Å. The spins form alternating (100) layers, 3.2 Å apart.", "This is the lowest state found from four collinear starts. The list's distances and energies, per Pu, are from rougher runs with fewer k-points, on the structure relaxed from parallel spins. With the full k-points, and relaxed only where that promised a gain, this state lies 2.3 meV per Pu below parallel spins. Relaxing this order promised next to no gain, so its structure is the one to which the parallel start relaxed."]}}